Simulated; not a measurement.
{"material": "amorphous SiO₂/largely crystalline HfO₂ with an oxide layer of 50% Lu and 50% Sr", "family": "dipole layers between amorphous silica and largely crystalline hafnia", "design": {"dopant": "Sr", "codopant": "Lu", "share": 50}, "added_cations_1e14_per_cm2": {"Lu": 3.63, "Sr": 3.63}, "method": "Learned potentials made this structure. NEP89 quenched the two films, and PET-MAD relaxed them, and then, with every mass set to 25 u, melted the middle of the stack at 5000 K, held it at 3200 K for 4.5 ps, cooled it to 1400 K in 9 ps and then to 100 K, and relaxed it. r²SCAN at 500 eV (PAW, Γ point, dipole correction) then relaxed it for up to 12 steps, towards 0.12 eV/Å. Atoms tagged 0 stayed where the potentials put them, and those tagged 2 moved as one body. The undoped stacks' and crystalline oxides' values were calculated beforehand in the DFT code, with the same PAW files. A threshold shift is the vacuum step of a blank, which is the same stack with a layer of HfO₂, less this stack's.", "check_against_measurements": "This method missed its check: for six elements, differences between mean shifts were 0.32 V off, where 0.25 was allowed and predicting no change gives 0.44. That supports a large change's direction, and not its size. The other quantities are unchecked. No measured shift was compared for Lu. Measured with Sr alone, in other stacks: the most negative of five caps of unknown dose (Kirsch et al., Applied Physics Letters, 2008), whose shifts were 0.25 to 0.6 V in size (Sivasubramani et al., VLSI Symposium 2007).", "limits": "There is no silicon channel, gate metal or fixed charge, and the layer was put at the interface by hand. The potentials have no explicit long-range electrostatics. PET-MAD's energies favour large dipoles more than r²SCAN's do, so it probably exaggerates differences between layers. The slab's free faces can set its gap. The melt's height is fixed by an assumed volume for each oxide, which the added thickness mostly repeats.", "note": "This is one small glass. Its step scatters from glass to glass by 0.6 to 1.2 V, depending on the layer, so only the mean of many is a prediction. A state's shares are as the DFT code divides it among the atoms, and another division would give other shares.", "zero_of_the_shifts": "The blank only adds HfO₂ to HfO₂, which should shift nothing, yet its vacuum step lies 0.26 ± 0.05 V from that of the stack with no layer, for an unknown cause. So the zero of these shifts is unsure by about that much, and those from the blank were mostly more negative than the measured ones.", "threshold_shift_of_all_cells_V": {"mean": -0.801, "standard_error": 0.08, "cells": 128, "mean_from_the_stack_with_no_layer": -0.537}, "r2SCAN": {"vacuum_step_hafnia_less_silica_eV": 0.402, "slab_gap_eV": 3.37, "highest_filled_state_shares": {"Si": 0.0, "O": 0.9, "Hf": 0.02, "Lu": 0.07, "Sr": 0.01}, "lowest_empty_state_shares": {"Si": 0.21, "O": 0.7, "Hf": 0.0, "Lu": 0.02, "Sr": 0.07}, "threshold_shift_V": -2.18, "largest_force_left_eV_per_angstrom": 0.108, "dopants": {"Lu": {"effective_coordination_number": 5.17, "oxygen_bond_angstrom": 2.183, "share_of_its_oxygens_on_Si": 0.47, "share_of_its_oxygens_on_Hf": 0.53}, "Sr": {"effective_coordination_number": 5.24, "oxygen_bond_angstrom": 2.509, "share_of_its_oxygens_on_Si": 0.65, "share_of_its_oxygens_on_Hf": 0.45}}, "Si_O_Si_bridges": 42, "oxygens_on_one_Si": 12, "O_O_bonds": 0}, "structure_from_the_learned_potentials": {"cell_angstrom": [10.5, 10.5, 29.0], "elements": "Si O O Si O O O O O O O O O O Si O O O O Si O Si O Si O O O Si O O Si O Si Si O O O O O Si O O Si Si Si Si Si O O O O O O Si Si O O O Si Si Si Si O O O O O O Si Si O O O O O Hf O O Hf Hf O O O Hf Hf O Hf O Hf O O Hf O O O O O O O O O O Hf Hf O Hf O Hf Hf Hf O O Hf O O O O O O O O Hf O O O O O O Hf O O Hf O Hf Hf O Hf O Hf Hf Hf O O O O Lu Lu O Sr Sr O O O O Sr O O O Lu Sr O Lu", "tags": "011000001100101101111111010100100110011011101011111001101100001100000110122221121212221222111222221221211121111121112211121121211222111122212122111111111111111111", "positions_angstrom": [[5.218, 5.362, 7.981], [1.778, 8.359, 12.623], [7.994, 6.137, 9.651], [4.324, 3.213, 6.092], [1.137, 1.319, 5.908], [6.629, 0.207, 6.11], [0.399, 10.289, 8.062], [4.559, 6.758, 7.422], [2.779, 3.548, 10.217], [3.978, 3.818, 12.465], [2.836, 3.386, 5.45], [2.194, 7.564, 6.638], [0.865, 8.544, 10.086], [7.838, 1.337, 8.227], [2.072, 2.347, 9.306], [10.384, 4.961, 10.086], [4.456, 1.588, 6.22], [8.943, 9.27, 9.557], [5.432, 9.415, 13.202], [9.415, 0.365, 16.161], [5.427, 5.53, 9.559], [4.038, 10.167, 9.28], [3.135, 1.013, 9.529], [7.013, 3.493, 12.141], [0.028, 6.51, 5.489], [9.875, 9.653, 11.958], [10.154, 7.907, 7.643], [0.435, 8.463, 11.653], [5.563, 3.87, 5.216], [4.366, 4.037, 7.514], [2.575, 4.177, 11.732], [4.326, 9.26, 6.269], [7.028, 4.199, 5.918], [9.142, 5.068, 9.111], [10.453, 6.959, 12.106], [3.38, 8.829, 8.634], [7.637, 2.713, 6.126], [4.718, 9.743, 10.713], [6.092, 3.103, 13.44], [1.472, 2.885, 6.186], [6.73, 5.027, 11.729], [7.229, 9.875, 11.439], [5.873, 9.014, 11.722], [0.607, 7.782, 6.319], [1.433, 6.667, 12.806], [0.201, 0.11, 6.44], [8.71, 10.121, 10.913], [6.153, 7.506, 11.186], [1.348, 3.487, 12.5], [8.529, 3.293, 12.585], [3.916, 2.047, 14.35], [1.792, 2.91, 7.778], [9.182, 0.542, 6.129], [6.616, 6.09, 10.524], [7.81, 2.113, 9.654], [9.522, 5.233, 7.539], [6.605, 2.467, 10.797], [0.738, 1.893, 10.004], [10.381, 8.952, 8.875], [7.81, 1.194, 6.626], [5.103, 0.162, 6.662], [3.623, 8.076, 7.208], [8.455, 3.555, 9.384], [8.799, 1.222, 10.618], [5.194, 0.178, 8.27], [0.514, 9.245, 5.605], [6.644, 5.122, 7.213], [0.252, 3.848, 5.713], [9.777, 5.136, 5.952], [4.535, 3.49, 14.007], [2.4, 5.802, 11.841], [8.309, 4.967, 5.23], [8.806, 9.658, 18.322], [5.418, 8.397, 21.96], [5.419, 5.678, 21.775], [1.921, 6.933, 23.357], [1.92, 5.679, 21.775], [2.134, 1.911, 18.043], [8.899, 5.815, 19.621], [5.416, 1.677, 23.348], [7.086, 9.774, 20.14], [3.666, 0.384, 23.713], [3.801, 9.782, 19.919], [7.167, 9.515, 22.246], [0.168, 4.27, 22.263], [1.915, 3.152, 21.966], [3.859, 8.617, 17.912], [7.164, 2.825, 23.783], [8.914, 1.677, 23.351], [8.917, 3.156, 21.97], [8.941, 4.155, 18.286], [3.666, 3.168, 18.737], [0.225, 1.778, 19.763], [7.167, 8.079, 23.779], [1.911, 0.429, 21.762], [8.922, 5.684, 21.781], [8.914, 0.43, 21.762], [1.92, 8.399, 21.959], [0.214, 4.516, 20.05], [0.165, 2.824, 23.784], [5.416, 0.426, 21.761], [5.487, 7.261, 18.187], [3.667, 4.267, 22.255], [1.979, 0.481, 19.606], [10.349, 9.503, 16.387], [5.277, 6.01, 19.749], [3.669, 8.081, 23.778], [1.775, 5.987, 19.629], [6.913, 3.484, 18.218], [0.266, 3.221, 18.266], [7.178, 7.028, 19.976], [3.679, 4.566, 20.223], [5.418, 6.931, 23.358], [5.658, 9.816, 17.977], [3.447, 7.083, 19.55], [5.284, 2.13, 18.085], [7.164, 0.383, 23.718], [3.671, 5.636, 23.73], [7.357, 1.784, 19.425], [0.092, 7.081, 19.933], [2.097, 4.483, 18.221], [3.668, 9.516, 22.242], [7.017, 4.27, 16.386], [3.562, 7.032, 16.498], [7.168, 5.636, 23.736], [3.827, 9.708, 16.135], [8.918, 8.402, 21.968], [1.929, 9.45, 18.168], [9.01, 0.659, 19.606], [5.418, 3.152, 21.964], [0.176, 5.637, 23.738], [1.914, 1.677, 23.35], [7.023, 4.541, 20.011], [5.504, 0.613, 19.588], [7.215, 8.371, 18.429], [0.641, 3.71, 16.26], [0.169, 9.518, 22.244], [0.163, 0.383, 23.719], [8.92, 6.934, 23.364], [0.026, 8.456, 18.312], [7.167, 4.27, 22.26], [0.214, 9.76, 20.064], [3.665, 2.825, 23.779], [0.172, 8.08, 23.777], [8.838, 7.123, 18.048], [5.949, 9.737, 15.516], [10.222, 3.21, 11.239], [1.429, 6.352, 14.352], [4.463, 1.27, 12.121], [8.915, 3.247, 15.156], [7.821, 0.276, 15.809], [5.137, 4.697, 18.158], [3.688, 1.755, 20.099], [4.25, 4.655, 15.064], [1.914, 1.636, 15.646], [10.189, 1.151, 14.955], [1.144, 6.866, 17.591], [6.648, 7.924, 16.125], [2.03, 5.472, 16.238], [1.858, 8.642, 15.303], [9.571, 1.496, 17.467], [5.586, 6.017, 16.334]]}, "structure_after_r2SCAN": {"cell_angstrom": [10.5, 10.5, 29.0], "elements": "Si O O Si O O O O O O O O O O Si O O O O Si O Si O Si O O O Si O O Si O Si Si O O O O O Si O O Si Si Si Si Si O O O O O O Si Si O O O Si Si Si Si O O O O O O Si Si O O O O O Hf O O Hf Hf O O O Hf Hf O Hf O Hf O O Hf O O O O O O O O O O Hf Hf O Hf O Hf Hf Hf O O Hf O O O O O O O O Hf O O O O O O Hf O O Hf O Hf Hf O Hf O Hf Hf Hf O O O O Lu Lu O Sr Sr O O O O Sr O O O Lu Sr O Lu", "tags": "011000001100101101111111010100100110011011101011111001101100001100000110122221121212221222111222221221211121111121112211121121211222111122212122111111111111111111", "positions_angstrom": [[5.218, 5.362, 7.981], [1.825, 8.342, 12.516], [8.039, 6.125, 9.636], [4.324, 3.213, 6.092], [1.137, 1.319, 5.908], [6.629, 0.207, 6.11], [0.399, 10.289, 8.062], [4.559, 6.758, 7.422], [2.86, 3.528, 10.129], [4.069, 3.887, 12.348], [2.836, 3.386, 5.45], [2.194, 7.564, 6.638], [0.87, 8.552, 10.066], [7.838, 1.337, 8.227], [2.107, 2.329, 9.288], [10.45, 4.946, 10.051], [4.456, 1.588, 6.22], [8.937, 9.274, 9.53], [5.478, 9.376, 13.123], [9.634, 0.342, 15.827], [5.458, 5.518, 9.55], [4.039, 10.155, 9.269], [3.148, 0.996, 9.505], [7.064, 3.501, 12.089], [0.028, 6.51, 5.489], [9.842, 9.612, 11.939], [10.154, 7.907, 7.643], [0.434, 8.454, 11.632], [5.563, 3.87, 5.216], [4.366, 4.037, 7.514], [2.67, 4.226, 11.608], [4.326, 9.26, 6.269], [7.028, 4.199, 5.918], [9.186, 5.06, 9.112], [10.494, 6.93, 12.035], [3.38, 8.829, 8.634], [7.637, 2.713, 6.126], [4.71, 9.7, 10.676], [6.123, 3.031, 13.324], [1.472, 2.885, 6.186], [6.762, 5.044, 11.724], [7.193, 9.945, 11.328], [5.898, 9.001, 11.646], [0.607, 7.782, 6.319], [1.523, 6.632, 12.628], [0.201, 0.11, 6.44], [8.713, 10.13, 10.887], [6.228, 7.514, 11.11], [1.439, 3.593, 12.41], [8.583, 3.334, 12.504], [3.922, 2.006, 14.126], [1.792, 2.91, 7.778], [9.182, 0.542, 6.129], [6.661, 6.078, 10.499], [7.864, 2.124, 9.638], [9.522, 5.233, 7.539], [6.652, 2.5, 10.738], [0.787, 1.867, 9.999], [10.381, 8.952, 8.875], [7.81, 1.194, 6.626], [5.103, 0.162, 6.662], [3.623, 8.076, 7.208], [8.507, 3.553, 9.339], [8.852, 1.229, 10.597], [5.194, 0.178, 8.27], [0.514, 9.245, 5.605], [6.644, 5.122, 7.213], [0.252, 3.848, 5.713], [9.777, 5.136, 5.952], [4.579, 3.439, 13.869], [2.488, 5.852, 11.589], [8.309, 4.967, 5.23], [9.091, 9.547, 17.984], [5.694, 8.26, 21.631], [5.695, 5.541, 21.447], [2.197, 6.796, 23.029], [2.196, 5.542, 21.447], [2.388, 1.797, 17.77], [9.169, 5.698, 19.294], [5.692, 1.54, 23.02], [7.371, 9.656, 19.808], [3.942, 0.247, 23.385], [4.082, 9.658, 19.592], [7.443, 9.378, 21.917], [0.444, 4.133, 21.934], [2.191, 3.015, 21.638], [4.128, 8.526, 17.668], [7.44, 2.688, 23.454], [9.19, 1.54, 23.023], [9.193, 3.019, 21.642], [9.214, 4.054, 17.923], [3.943, 3.045, 18.425], [0.484, 1.657, 19.471], [7.443, 7.942, 23.451], [2.187, 0.292, 21.434], [9.198, 5.547, 21.453], [9.19, 0.293, 21.434], [2.196, 8.262, 21.63], [0.47, 4.407, 19.728], [0.441, 2.687, 23.456], [5.692, 0.29, 21.433], [5.754, 7.175, 17.917], [3.943, 4.13, 21.927], [2.238, 0.364, 19.303], [10.672, 9.548, 16.038], [5.551, 5.888, 19.445], [3.945, 7.944, 23.45], [2.043, 5.883, 19.336], [7.179, 3.373, 17.893], [0.543, 3.108, 17.998], [7.471, 6.904, 19.654], [3.972, 4.436, 19.903], [5.694, 6.794, 23.03], [5.94, 9.715, 17.666], [3.712, 6.958, 19.25], [5.561, 2.017, 17.76], [7.44, 0.246, 23.39], [3.947, 5.499, 23.402], [7.627, 1.672, 19.111], [0.36, 6.98, 19.612], [2.37, 4.373, 17.953], [3.944, 9.379, 21.913], [7.242, 4.201, 16.07], [3.831, 6.944, 16.228], [7.444, 5.499, 23.407], [4.038, 9.644, 15.916], [9.194, 8.265, 21.639], [2.181, 9.327, 17.878], [9.271, 0.533, 19.292], [5.694, 3.014, 21.635], [0.452, 5.5, 23.41], [2.19, 1.54, 23.022], [7.308, 4.417, 19.679], [5.794, 0.51, 19.273], [7.504, 8.256, 18.12], [0.964, 3.572, 15.998], [0.445, 9.381, 21.915], [0.439, 0.246, 23.39], [9.196, 6.797, 23.035], [0.289, 8.351, 18.007], [7.443, 4.133, 21.932], [0.474, 9.642, 19.743], [3.941, 2.688, 23.451], [0.448, 7.943, 23.449], [9.113, 7.007, 17.716], [6.174, 9.667, 15.337], [10.296, 3.2, 11.233], [1.61, 6.22, 14.138], [4.606, 1.269, 12.002], [9.272, 3.375, 15.0], [8.046, 0.148, 15.555], [5.416, 4.589, 17.854], [3.974, 1.63, 19.777], [4.355, 4.564, 14.965], [2.035, 1.357, 15.443], [10.292, 1.196, 14.599], [1.399, 6.77, 17.255], [6.905, 7.822, 15.833], [2.328, 5.312, 15.973], [2.141, 8.462, 15.145], [9.823, 1.426, 17.156], [5.82, 5.954, 16.074]]}, "run_times": ["melt and quench of 2 cells with the learned potential PET-MAD, 64 runs (162 atoms): 1,963 to 6,374 s each on 4 vCPUs (AMD EPYC, Intel Xeon).", "r²SCAN relaxation, 128 runs (162 atoms): 132 to 959 s each on 16 vCPUs (AMD EPYC, Intel Xeon).", "HSE06 single point, 4 runs (162 atoms): 443 to 1,154 s each on 16 vCPUs (AMD EPYC, Intel Xeon)."]}